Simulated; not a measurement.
{"formula": "MnPt6Ge", "space_group": "P4/mmm", "property": "magnetic ground state among collinear orders", "method": {"name": "r²SCAN", "program": "dft", "known_error": "On metals of V to Ni other than oxides and halides in our tests, it told rightly whether a magnet has a net moment or is an antiferromagnet in 82 of 96, made strong magnets' net moments 14% too large on average, and gave moments to 13 of 22 that have no magnetic order. Its competing phases and elements may have used any of our builds. Put on one zero, their energies agreed within 0.13 meV per atom in nine of ten, but about one magnetic run in fifty ended in another state."}, "notes": ["The moments are spins alone, and a site's is that within a sphere whose radius is about 0.4 of its atom's shortest bond.", "A label such as Pt3 counts that element's sites, in the structure's order.", "The values with spin–orbit coupling rest on a further run, with no atom moved and the spins started along c. All the others leave it out.", "Plain r²SCAN's moments in the antiferromagnetic metals that we tested were about right where the measured ones are large, but 1 to 2 μB too high where those are about 2 μB or less. Plain r²SCAN also gives moments, small or large, to many metals that have no magnetic order."], "caution": "Some of these results are doubtful; see the notes after them.", "structure": {"cell": {"a": 3.915, "c": 7.883}, "sites": [["Mn", "1a", 0, 0, 0], ["Pt", "1c", 0.5, 0.5, 0], ["Pt", "1d", 0.5, 0.5, 0.5], ["Pt", "4i", 0, 0.5, 0.2487], ["Ge", "1b", 0, 0, 0.5]], "relaxed_in": "r²SCAN", "starting_structure": "a calculated one from the Alexandria database"}, "values": {"magnetic_order": "antiferromagnetic", "kind_of_order_is_decided_in_this_method": true, "net_moment_μB_per_formula_unit": 0.0, "site_moments_μB": {"Mn": [4.19, -4.19], "Pt3": [0.05, -0.05, 0.0]}, "with_spin_orbit": {"sizes_of_spin_moments_μB": {"Mn": 4.16}}, "without_it_on_the_same_k_points": {"sizes_of_spin_moments_μB": {"Mn": 4.19}}, "list_of_orders": [{"order": "the ground state's order (spins opposed in half of the Mn–Mn pairs at 3.91 Å, all at 5.54 Å and all at 7.88 Å)", "energy_meV_per_magnetic_atom": -0.5}, {"order": "parallel spins", "energy_meV_per_magnetic_atom": 0}, {"order": "spins opposed in none of the Mn–Mn pairs at 3.91 Å, none at 5.54 Å and all at 7.88 Å", "energy_meV_per_magnetic_atom": 3.5}, {"order": "spins opposed in half of the Mn–Mn pairs at 3.91 Å, all at 5.54 Å and none at 7.88 Å", "energy_meV_per_magnetic_atom": 12.6}, {"order": "spins opposed in all of the Mn–Mn pairs at 3.91 Å, none at 5.54 Å and all at 7.88 Å", "energy_meV_per_magnetic_atom": 36}]}, "ground_state": {"method": "r²SCAN", "program": "dft", "energy_above_hull_meV_per_atom": 52}, "notes_on_the_results": {"notes": ["By their coarse meshes of k-points, the list's energies can be several meV off.", "Spins are opposed in half of the Mn–Mn pairs at 3.91 Å and in all at 5.54 Å. The spins form alternating (101) layers, 3.5 Å apart.", "This is the lowest state found from seven collinear starts. The list's distances and energies, per Mn, are from rougher runs with fewer k-points, on the structure relaxed from parallel spins. With the full k-points, and relaxed only where that promised a gain, this state lies 6.8 meV per Mn below parallel spins. Relaxing this order promised next to no gain, so its structure is the one to which the parallel start relaxed. The list leaves out further states, from +22 up."]}}